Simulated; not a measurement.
{"formula": "Cu2WS4", "space_group": "P-42m", "property": "Pockels effect", "method": {"name": "r²SCAN perturbation theory for χ⁽²⁾, the Raman tensors and the Born charges, and r²SCAN+rVV10 finite displacements for the vibrations at Γ, in a clamped cell at 0 K and at low optical frequency", "program": "The DFT code, with our own scripts for combining those by Veithen, Gonze and Ghosez's formula", "known_error": "In our tests on three crystals whose gaps in r²SCAN are under 1.5 eV, CdSe's r was 0.9 times the measured one, GaAs's 1.4 times, and CuCl's had the wrong sign."}, "notes": ["r is in Voigt's notation, with x, y and z along a, b and c. Symmetry gives the entries that aren't listed, and all change sign in the inverted crystal.", "Each largest value is over all polarisations of the light and directions of the field. The field's sense, which isn't given, is the one that makes r positive, and its parts' signs follow that.", "A field E changes the refractive index n by −n³rE/2.", "Copper's filled 3d levels lie too high in r²SCAN, which often makes the gap far too narrow, so the electrons' response may be several times too large.", "A direction in square brackets is a lattice vector's.", "The values leave out spin–orbit coupling.", "The remaining notes are on the crystal's structure and ground state.", "r²SCAN+rVV10 puts Cu's and Ag's filled d levels too high, so such a compound's gap is typically 0.6 to 1.1 eV too narrow, and can close."], "caution": "The crystal's structure or ground state is in some doubt; see the notes after the results.", "values": {"largest_r_pm_per_V": 1.27, "largest_n3r_pm_per_V": 16.3, "largest_n3r_over_the_permittivity_along_the_field_pm_per_V": 2.64, "of_the_largest_r": {"light_polarised": "at θ = 47° from z and φ = 45° from x", "field": "at θ = 75° from z and φ = 45° from x", "electrons_part_pm_per_V": 1.32, "ions_part_pm_per_V": -0.05, "clamped_permittivity_along_the_field": 6.75, "vibrations_that_give_most": [{"frequency_cm-1": 445, "part_pm_per_V": -0.16, "kinetic_energy": "80% on S and 18% on W"}, {"frequency_cm-1": 101, "part_pm_per_V": 0.08, "kinetic_energy": "65% on Cu and 26% on S"}, {"frequency_cm-1": 203, "part_pm_per_V": 0.05, "kinetic_energy": "57% on Cu and 42% on S"}]}, "of_the_largest_n3r": {"light_polarised": "along [111]", "field": "at θ = 70° from z and φ = 45° from x", "refractive_index": 2.374, "r_pm_per_V": 1.22, "electrons_part_pm_per_V": 1.28, "ions_part_pm_per_V": -0.07, "vibrations_that_give_most": [{"frequency_cm-1": 445, "part_pm_per_V": -0.15, "kinetic_energy": "80% on S and 18% on W"}, {"frequency_cm-1": 101, "part_pm_per_V": 0.07, "kinetic_energy": "65% on Cu and 26% on S"}]}, "of_the_largest_n3r_over_the_permittivity": {"light_polarised": "at θ = 63° from z and φ = 45° from x", "field": "at θ = 41° from z and φ = 45° from x", "refractive_index": 2.431, "r_pm_per_V": 1.03, "electrons_part_pm_per_V": 1.16, "ions_part_pm_per_V": -0.13, "clamped_permittivity_along_the_field": 5.58, "vibrations_that_give_most": [{"frequency_cm-1": 107, "part_pm_per_V": -0.14, "kinetic_energy": "40% on W, 34% on Cu and 25% on S"}, {"frequency_cm-1": 445, "part_pm_per_V": -0.09, "kinetic_energy": "80% on S and 18% on W"}]}, "r_pm_per_V": {"r41": -1.23, "r63": -0.62}, "electrons_parts_pm_per_V": {"r41": -1.25, "r63": -0.83}, "ions_parts_pm_per_V": {"r41": 0.02, "r63": 0.21}, "refractive_indices_for_light_polarised": {"across c": 2.556, "along c": 2.085}}, "structure": {"cell": {"a": 5.384, "c": 5.188}, "sites": [["Cu", "2e", 0.5, 0, 0], ["W", "1a", 0, 0, 0], ["S", "4n", 0.2394, 0.2394, 0.2487]], "relaxed_in": "r²SCAN+rVV10", "starting_structure": "a calculated one from the Materials Project"}, "ground_state": {"method": "r²SCAN+rVV10", "program": "dft", "energy_above_hull_meV_per_atom": 46, "magnetic_order": "none"}, "notes_on_the_results": {"notes": ["The electrons' response keeps r²SCAN's own gap, which is about 1.6 eV on its k-mesh, though a mesh can miss the band edges. The cell is clamped, as above its acoustic resonances, so the part that a piezoelectric strain adds is left out.", "The remaining notes are on the crystal's structure and ground state.", "Another structure of this formula, a measured one (COD 7117863) in space group I-42m, lies 7 meV per atom below the crystal."]}, "run_times": {"this_property": ["r²SCAN DFPT Raman tensors and χ⁽²⁾ with their ground state (7 atoms, 5×5×5 k-mesh, further k-points of its own for the field's response): 72 s on 16 vCPUs (Intel Xeon).", "r²SCAN+rVV10 finite-difference Γ-point phonons with their ground state (7 atoms, 96 k-points): 31 s on 16 vCPUs (AMD EPYC).", "r²SCAN DFPT permittivity and Born charges with their ground state (7 atoms, 96 k-points, further k-points of its own for the field's response): 28 s on 4 vCPUs (AMD EPYC).", "Together these used 29 vCPU-minutes."]}}